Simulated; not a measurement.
{"formula": "Hf2Co3Ni", "space_group": "R-3m", "property": "orbital make-up of the electronic states", "method": {"name": "r²SCAN, with Löwdin's projections of the states", "program": "our DFT code", "known_error": "In our tests on 61 crystals, our DFT code and VASP agreed within 0.05 eV on a centre and 1 point on a share nine times in ten, but another choice of orbitals often changes a share by 10 to 60% of itself, and typically moves a centre by 0.1 eV, or by 0.3 for an early metal's d and 0.7 for a metal's p."}, "notes": ["Our DFT code projects the states on free atoms' orbitals, made orthogonal by Löwdin's method, and our own script averages over energy, so counts and shares are approximate.", "A shell's centre is the mean energy of the middle 80% of its filled states, over all its element's atoms, and its marks are the means around their 10% and 90% points. Its count includes its share of the bonds, so a formally empty shell has one too.", "Energies are from the Fermi level, and states are counted down to −12 eV, or −17 for Hf 5d. A shell may have gaps between its marks, so its centre is a mean and needn't be a level. Weight in a distant band can pull a mark far out, and the centre too.", "Densities of states are of both spins, and are converged to about 5%, except beside narrow peaks and in dips. Those at the Fermi level are averaged over about 0.1 eV, so beside a steep edge they take in its tail.", "The rest of the states lies in shells that aren't named, such as most elements' outer s, or in no orbital, as between the atoms. Most metals' empty p shells aren't projected on, so their neighbours' counts and shares take in part of that weight.", "These states are calculated without spin–orbit coupling, which would split Hf 5d.", "The remaining notes are on the crystal's structure and ground state.", "r²SCAN puts the magnetic metals Cr, Fe and Co too low in energy beside many of their compounds, so one that has been made can seem unstable, most of all where that element is among its competing phases.", "r²SCAN can give a metal moments that are too large, or that the real one lacks, and can choose the wrong order."], "values": {"filled_shells": {"Hf 5d": {"electrons_per_atom": 3.2, "centre_eV": -2.83, "lower_mark_eV": -5.1, "upper_mark_eV": -0.6}, "Co 3d": {"electrons_per_atom": 7.8, "centre_eV": -2.7, "lower_mark_eV": -4.4, "upper_mark_eV": -1.0}, "Ni 3d": {"electrons_per_atom": 8.8, "centre_eV": -2.37, "lower_mark_eV": -3.9, "upper_mark_eV": -1.0}}, "states_at_the_fermi_level_per_eV_per_atom": 0.7, "mean_states_per_eV_per_atom_in_ranges_from_the_fermi_level": {"−1.5 to 0 eV": 0.93, "−0.3 to 0 eV": 0.6, "0 to 0.3 eV": 0.85, "0 to 1.5 eV": 1.17}, "shares_at_the_fermi_level_percent": {"Co 3d": 49, "Hf 5d": 30, "Ni 3d": 8, "the rest": 12}, "states_at_the_fermi_level_per_eV_per_atom_of_its_element": {"Hf 5d": 0.63, "Co 3d": 0.69, "Ni 3d": 0.35}}, "structure": {"cell": {"a": 4.797, "c": 12.336}, "sites": [["Hf", "6c", 0, 0, 0.3799], ["Co", "9d", 0.5, 0, 0.5], ["Ni", "3a", 0, 0, 0]], "relaxed_in": "r²SCAN", "starting_structure": "a calculated one from the Alexandria database"}, "ground_state": {"method": "r²SCAN", "program": "our DFT code", "energy_above_hull_meV_per_atom": 39, "magnetic_order": "ferromagnetic"}, "notes_on_the_results": {"notes": ["Within 1.5 eV of the Fermi level the density of states, per eV and atom and averaged over about 0.1 eV, is highest (1.59) at +1.00 eV. Within 1.5 eV of the Fermi level it is lowest (0.52) at −0.35 eV."]}, "run_times": {"this_property": ["Our DFT code, r²SCAN single point with density of states (6 atoms, 9×9×9 k-mesh, 17×17×17 k-mesh for the density of states, spin-polarised): 37 s on 16 vCPUs (AMD EPYC)."]}}